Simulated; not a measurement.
{"formula": "Ca2MnNi4Ge3", "space_group": "P-4m2", "property": "magnetic ground state among collinear orders", "method": {"name": "r²SCAN", "program": "dft", "known_error": "On metals of V to Ni other than oxides and halides in our tests, it told rightly whether a magnet has a net moment or is an antiferromagnet in 82 of 96, made strong magnets' net moments 14% too large on average, and gave moments to 13 of 22 that have no magnetic order. Its competing phases and elements may have used any of our builds. Put on one zero, their energies agreed within 0.13 meV per atom in nine of ten, but about one magnetic run in fifty ended in another state."}, "notes": ["The moments are spins alone, and a site's is that within a sphere whose radius is about 0.4 of its atom's shortest bond.", "Plain r²SCAN's moments in the antiferromagnetic metals that we tested were about right where the measured ones are large, but 1 to 2 μB too high where those are about 2 μB or less. Plain r²SCAN also gives moments, small or large, to many metals that have no magnetic order."], "caution": "Some of these results are doubtful; see the notes after them.", "structure": {"cell": {"a": 4.055, "c": 9.802}, "sites": [["Ca", "2g", 0, 0.5, 0.2554], ["Mn", "1a", 0, 0, 0], ["Ni", "1c", 0.5, 0.5, 0.5], ["Ni", "1d", 0, 0, 0.5], ["Ni", "2g", 0, 0.5, 0.8665], ["Ge", "1b", 0.5, 0.5, 0], ["Ge", "2g", 0, 0.5, 0.6256]], "relaxed_in": "r²SCAN", "starting_structure": "a calculated one from the Alexandria database"}, "values": {"magnetic_order": "antiferromagnetic", "kind_of_order_is_decided_in_this_method": true, "net_moment_μB_per_formula_unit": 0.0, "site_moments_μB": {"Mn": [3.66, -3.66]}, "list_of_orders": [{"order": "the ground state's order (spins opposed in all of the Mn–Mn pairs at 4.02 Å and all at 9.99 Å)", "energy_meV_per_magnetic_atom": -93}, {"order": "spins opposed in all of the Mn–Mn pairs at 4.02 Å and half at 9.99 Å", "energy_meV_per_magnetic_atom": -55}, {"order": "spins opposed in all of the Mn–Mn pairs at 4.02 Å and none at 9.99 Å", "energy_meV_per_magnetic_atom": -51}, {"order": "spins opposed in half of the Mn–Mn pairs at 4.02 Å and all at 9.99 Å", "energy_meV_per_magnetic_atom": -3.9}, {"order": "parallel spins", "energy_meV_per_magnetic_atom": 0}]}, "ground_state": {"method": "r²SCAN", "program": "dft", "energy_above_hull_meV_per_atom": 40}, "notes_on_the_results": {"notes": ["By their coarse meshes of k-points, the list's energies can be several meV off.", "Spins are opposed in all of the Mn–Mn pairs at 4.06 Å and in none at 5.73 Å. The spins form alternating (111) layers, 2.8 Å apart.", "This is the lowest state found from seven collinear starts. The list's distances and energies, per Mn, are from rougher runs with fewer k-points, on the structure relaxed from parallel spins. With the two compared states relaxed and with the full k-points, this state lies 102 meV per Mn below parallel spins. The list leaves out further states, from +11.7 up."]}}